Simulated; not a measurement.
{"formula": "SrScMg2", "space_group": "P4/mmm", "property": "optical response and colour of a metal", "method": {"name": "r²SCAN", "program": "dft", "known_error": "In our tests on 21 metals, its reflectance near 633 nm missed the measured one by 4 percentage points in the median, but by 19 to 28 in copper, TiN and AuAl₂, and in an earlier test by 38 in VN."}, "notes": ["The spectrum is that of independent particles, without local fields or spin–orbit coupling. The free electrons' damping isn't calculated, but taken as 0.1 eV. The transitions between bands are smeared by 0.1 eV, and their lifetimes, which would smooth peaks and dips, are left out.", "A reflectance is a flat surface's at normal incidence, and the colour is that of its mirror reflection in daylight. They and ε are means over polarisations. The film is free-standing and has that mean ε, and the sunlight is AM1.5G. The sphere is far smaller than the wavelength, and a value for a range is a mean over photon energy. The dip is the lowest clear local minimum from 390 to 750 nm, and its place is only rough.", "These are the figures of the magnetic order that is given, and can change much with that order. The plasma energy and colour can be far off if the moments are false.", "The lowest plasmon is taken as the first energy at which ε₁ rises through zero with an ε₂ under 2, or under 5 if that zero is sharp. The strongest peak of energy loss can lie far higher. Over 8 eV ε₁ often grazes zero, so the plasmon can be many eV wide, and another zero could have counted. Its energy hasn't been tested against measurement."], "caution": "The crystal's structure or ground state is in some doubt; see the notes after the results.", "structure": {"cell": {"a": 3.823, "c": 8.03}, "sites": [["Sr", "1a", 0, 0, 0], ["Sc", "1b", 0, 0, 0.5], ["Mg", "2h", 0.5, 0.5, 0.2975]], "relaxed_in": "r²SCAN", "starting_structure": "a calculated one from the Alexandria database"}, "values": {"unscreened_plasma_energy_of_free_electrons_eV": 3.78, "least_unscreened_plasma_energy_over_polarisations_eV": 2.84, "polarisation_of_plasmon_and_onset": "across c", "lowest_plasmon_eV": 10.24, "interband_onset_eV": null, "reflectance_percent": {"450 nm": 54, "550 nm": 50, "633 nm": 50, "650 nm": 51}, "permittivity_at_633_nm": {"ε1": -2.9, "ε2": 11}, "dip_in_reflectance": {"wavelength_nm": 600, "reflectance_percent": 49}, "interband_ε2": {"0.5 eV": 57, "0.75 eV": 35, "1 eV": 22, "1.25 eV": 17, "1.5 eV": 13, "2 eV": 11, "3 eV": 5.8, "5 eV": 3.2}, "plasmonic_quality_−ε1/ε2_at_633_nm": 0.26, "colour_CIELAB": {"L*": 76, "a*": -1, "b*": -3, "C*": 3}, "sunlight_absorbed_by_an_opaque_piece_percent": 41, "daylight_through_a_10_nm_film_percent": 36, "width_of_hyperbolic_range_eV": 0.0, "absorption_of_a_small_sphere_in_water_um2_per_um3": {"400 to 700 nm": 29, "700 to 1350 nm": 8.7}, "mean_interband_ε2_from_800_to_2500_nm": 27}, "ground_state": {"method": "r²SCAN", "program": "dft", "energy_above_hull_meV_per_atom": 87, "magnetic_order": "ferromagnetic", "kind_of_order_is_decided_in_this_method": false}, "notes_on_the_results": {"notes": ["The free electrons' plasma energy is 3.78 eV (4.2 across c and 2.8 along c). The plasmon is given for light polarised across c, where the crystal conducts best. With the transitions between bands, the lowest plasmon lies at 10.24 eV, where that polarisation's ε₁ rises through zero and ε₂, with the free electrons' part, is 0.20.", "For light polarised across c, the ε₂ of the transitions between bands is already over 1 at 0.3 eV, the lowest energy that is looked at, so no onset is given. A clear window, in which it stays under 1 just above the plasmon, is looked for only where the plasmon lies under 5 eV.", "At 633 nm, depending on the polarisation, it reflects 53% across c and 44% along c, a contrast of 9 points.", "The absorption of a small sphere of it in water has no strong, clear peak between 0.5 and 5 eV, but rises to 142 μm² per μm³ by 5 eV. The sphere's plasmon needs ε₁ near −3.5 and a small ε₂.", "From 0.3 eV, the lowest energy that is looked at, to 0.54 eV, ε₁ is negative for one polarisation and positive for another, and that is the widest of several such stretches. But to count as hyperbolic it has to be larger in size than ε₂ in both, and no such range is 0.05 eV wide. Within that stretch it comes nearest at 0.40 eV, where ε is −85 + 64i across c and 28 + 91i along c.", "The remaining notes are on the crystal's structure and ground state.", "The magnetic order is undecided, since the lowest states are too close to rank with confidence. DFT often gives a metal weak moments that the real one lacks, so this one's may not be real."]}, "run_times": {"this_property": ["r²SCAN single point with independent-particle optics (4 atoms, 1,944 k-points, 65 bands, k·p interpolation between the k-points, spin-polarised): 2.5 min on 4 vCPUs (Intel Xeon)."]}}